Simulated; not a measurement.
{"formula": "Rb2KBiF6", "space_group": "Fm-3m", "property": "electric field gradients and quadrupole couplings", "method": {"name": "r²SCAN", "program": "dft", "known_error": "In our tests on 74 crystals, 83 quadrupole couplings of various elements lay typically 10% from the measured ones, and within 25% four times in five, though small ones can be far off."}, "notes": ["The gradients are for atoms at rest. Vzz is the tensor's principal value of largest size.", "Spin–orbit coupling is left out, which can move the gradients at and beside Bi. In our tests it moved some heavy elements' by next to nothing, and Bi's in Bi₂Se₃ by over half.", "The remaining notes are on the crystal's structure and ground state.", "A real form can lie above another if it is made at high pressure or temperature. DFT can also misrank two forms, as r²SCAN puts rutile above anatase, and hcp Co above bcc.", "Without spin–orbit coupling, the gap in r²SCAN of a compound of Pb, Bi or Po can be far wider than the real one, as it is in PbTe and Bi₂Te₃.", "With spin–orbit coupling a gap in r²SCAN is usually too narrow, so it needn't be nearer the real one than the gap without."], "values": {"sites": {"Rb": {"Vzz_1e21_V_per_m2": 0.0}, "K": {"Vzz_1e21_V_per_m2": 0.0}, "Bi": {"Vzz_1e21_V_per_m2": 0.0}, "F": {"Vzz_1e21_V_per_m2": 2.76, "asymmetry": 0.0, "Vzz_axis": "along ⟨100⟩ (along its bonds to Bi and K)"}}}, "structure": {"cell": {"a": 9.486}, "sites": [["Rb", "8c", 0.25, 0.25, 0.25], ["K", "4a", 0, 0, 0], ["Bi", "4b", 0.5, 0.5, 0.5], ["F", "24e", 0.2633, 0, 0]], "relaxed_in": "r²SCAN", "starting_structure": "a measured one from the Crystallography Open Database"}, "ground_state": {"method": "r²SCAN", "program": "dft", "energy_above_hull_meV_per_atom": 50, "magnetic_order": "none"}, "notes_on_the_results": {"notes": ["Among the atoms of F, Vzz lies along 3 different directions.", "By Löwdin's projections, F's p orbital along the axis of Vzz holds 1.85 electrons, and the two across it 1.95 each on average. These counts move charge from anions to cations, so they compare only between sites with like neighbours, and to about 0.03 electron. In our tests an imbalance of under 0.2 electron followed the gradient poorly.", "The remaining notes are on the crystal's structure and ground state.", "Another structure of this formula, one from Alexandria in space group P2_1/c, lies 43 meV per atom below the crystal."]}, "run_times": {"this_property": ["r²SCAN single point with electric field gradients (10 atoms, 6×6×6 k-mesh): 7 s on 4 vCPUs (AMD EPYC).", "r²SCAN single point (10 atoms, 6×6×6 k-mesh): 11 s on 4 vCPUs (AMD EPYC).", "Together these used 72 vCPU-seconds."]}}